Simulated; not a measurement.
{"series": "Crystals of M3(C5ClF6N2)3 (C5ClF6N2 is FC(F)(F)c1n[n-]c(C(F)(F)F)c1Cl)", "what_changes": "the metal M, or the crystal's form", "about": "These values are gathered from the members' own records, and the series may have further members that aren't given here. A pair of members is compared in the methods that have both. The methods disagree on it if two put it in opposite orders, each by more than any stated margin, and it's otherwise too close to tell if one is within that margin. Signs are counted likewise. A percentage is null where the mean size is within the margin. Agreement between methods doesn't show that they're right.", "quantities": [{"quantity": "the static energy of sublimation, in kJ/mol", "methods_and_checks": ["Plane-wave PAW DFT in VASP 6.6.1, at 520 eV, without spin–orbit coupling. rev-vdW-DF2 relaxed the crystal, with its cell and in its starting symmetry unless a mode at Γ proved clearly unstable, and the free molecule. r²SCAN-D4, r²SCAN+rVV10 and, in all but the dearest crystals, PBE0-D4 are single points on those structures. The compound is taken to stay this crystal and to evaporate whole: melting, other crystal forms, the loss of a ligand and decomposition weren't calculated, so a value doesn't show that it can be sublimed. In a check against measurements, rev-vdW-DF2 met our marks for enthalpies and temperatures, but missed our mark for changes between like compounds. They're mostly halides, carbonyls, cyclopentadienyls and β-diketonates, with no amide or alkoxide. Some vibrations, single points and gases' shapes were redone after its first scores. On 69 measured crystals the enthalpy's mean error was 13% in rev-vdW-DF2, 13% in r²SCAN-D4, 19% in r²SCAN+rVV10 and 11% in PBE0-D4, with biases of +8%, +3%, +17% and +3%. Part of that is the measurements', as two of one compound differ by 13% on average, in the 39 that have several. In rev-vdW-DF2 the change between 92 like pairs was off by 14 kJ/mol (81% of its mean size), with the right sign in 40 of the 53 changes of 10 kJ/mol or more. On 29, the kelvins at which a measured pressure is reached were off by 8%, 12%, 8% and 12%, in that order of methods, and the pressures by a mean 1.0, 1.6, 1.0 and 1.7 powers of ten. For the 16 metal-organics, hypothetical packings included, log10 of the calculated pressure over the measured one averaged +1.2, +1.9, +0.1 and +2.4, and 9 M(acac)3's entropies of sublimation were 12 to 20% too high, which r²SCAN+rVV10's high enthalpies offset. Hypothetical packings were off by 24% in 25 enthalpies and 15% in 6 temperatures, in rev-vdW-DF2. The worst temperature, ZrBr4's, was off by -44%."], "members": [{"member": "Cu3(C5ClF6N2)3 in P-1, COD 4336870", "rev-vdW-DF2": 170.9, "r²SCAN-D4": 177.6, "r²SCAN+rVV10": 208.7, "PBE0-D4": 163.1}, {"member": "Ag3(C5ClF6N2)3 in Pbca, COD 4336872", "rev-vdW-DF2": 186.9, "r²SCAN-D4": 199.4, "r²SCAN+rVV10": 236.1}], "agreement": {"margin": 2.0, "all methods": {"on_each_member's_sign": {"agree": 2, "disagree": 0}, "on_each_pair's_order": {"agree": 1, "disagree": 0}}, "r²SCAN-D4 against rev-vdW-DF2": {"on_each_member's_sign": {"agree": 2, "disagree": 0}, "on_each_pair's_order": {"agree": 1, "disagree": 0}, "mean_difference": 9.6, "mean_absolute_difference_as_percent_of_the_mean_size": 5.4, "mean_absolute_difference_in_changes_between_members_as_percent_of_their_mean_size": 36.3}, "r²SCAN+rVV10 against rev-vdW-DF2": {"on_each_member's_sign": {"agree": 2, "disagree": 0}, "on_each_pair's_order": {"agree": 1, "disagree": 0}, "mean_difference": 43.5, "mean_absolute_difference_as_percent_of_the_mean_size": 24.3, "mean_absolute_difference_in_changes_between_members_as_percent_of_their_mean_size": 71.3}}}]}